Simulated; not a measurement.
{"formula": "Ta2Ni3S8", "space_group": "Pbam", "property": "Bader charges", "method": {"name": "r²SCAN, with Bader's analysis of the density", "program": "our DFT code", "known_error": "In our tests on over 100 crystals, our DFT code's and VASP's mean charges of an element differed by 0.01 e in the median, and by about 0.3 e at most, in perchlorates, where our DFT code's match a calculation with all the electrons."}, "notes": ["Sites are numbered by element in the order of the structure's list, and are given only where an element's atoms differ by 0.05 e or more.", "A Bader charge is not an oxidation state: in a salt it's usually smaller, and in an alloy it also counts how the atoms share the space.", "Our own script averages the atoms' charges, and gives any maximum of the density on a bond between two like atoms of a non-metal or metalloid to those atoms.", "The values leave out spin–orbit coupling."], "values": {"mean_charges_e": {"Ni": 0.51, "Ta": 2.01, "S": -0.69}, "charges_of_unlike_sites_e": {"S1": -0.82, "S2": -0.78, "S3": -0.59, "S4": -0.58}, "mean_basin_volumes_Å3": {"Ni": 11.1, "Ta": 11.7, "S": 23.4}}, "structure": {"cell": {"a": 10.36, "b": 14.264, "c": 3.327}, "sites": [["Ni", "2a", 0, 0, 0], ["Ni", "4g", 0.1484, 0.2681, 0], ["Ta", "4h", 0.1888, 0.8742, 0.5], ["S", "4g", 0.015, 0.8455, 0], ["S", "4g", 0.2122, -0.0002, 0], ["S", "4h", 0.0788, 0.3604, 0.5], ["S", "4h", 0.2321, 0.7086, 0.5]], "relaxed_in": "r²SCAN", "starting_structure": "a measured one from the Crystallography Open Database"}, "ground_state": {"method": "r²SCAN", "program": "our DFT code", "energy_above_hull_meV_per_atom": 0, "magnetic_order": "none"}, "notes_on_the_results": {"notes": ["The remaining notes are on the crystal's structure and ground state.", "At its size, the gap in r²SCAN is typically 20 to 40% too narrow, by our tests, and can be under half the real one."]}, "run_times": {"this_property": ["Our DFT code, r²SCAN single point with Bader charges (26 atoms, 84 k-points): 25 s on 16 vCPUs (AMD EPYC)."]}}